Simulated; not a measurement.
{"formula": "B2S3", "space_group": "Cc", "property": "band gap", "method": {"name": "HSE06, without phonons or spin–orbit coupling, but for the values that name the coupling", "program": "dft", "known_error": "In our tests on 150 semiconductors to which it gave 1 to 4 eV, HSE06 missed the measured gap by 0.3 eV on average, and was up to about 1 eV too narrow in ionic ones."}, "notes": ["HSE06's band edges were sought on its k-mesh, at points where the ground state's bands lie at or near their edges, and where its own levels pointed to a narrower gap. So a place that symmetry doesn't fix is usually taken from those bands, and is only rough.", "Coordinates of k are in the reciprocal axes of the conventional cell."], "values": {"band_gap_eV": 3.02, "gap_type": "indirect", "valence_top_at": "near k = (0, 0.21, 0)", "conduction_bottom_at": "near k = (0.16, 0, −0.34)", "least_direct_gap_eV": 3.3, "least_direct_gap_at": "near k = (0.11, 0.32, −0.01)", "band_gap_with_spin_orbit_eV": 3.01}, "measured": ["Measured on B2S3 (phase not stated): band gap 3.7 eV."], "structure": {"cell": {"a": 9.799, "b": 5.571, "c": 6.067, "beta": 120.64}, "sites": [["B", "4a", 0, 0.0605, 0], ["B", "4a", 0.1638, 0.4063, 0.4905], ["S", "4a", 0.0453, 0.4024, 0.1119], ["S", "4a", 0.1914, 0.1027, 0.6319], ["S", "4a", 0.3693, 0.431, 0.1253]], "relaxed_in": "r²SCAN", "starting_structure": "a calculated one from the Open Quantum Materials Database"}, "ground_state": {"method": "r²SCAN", "program": "dft", "energy_above_hull_meV_per_atom": 80, "band_gap_eV": 2.4, "magnetic_order": "none"}, "notes_on_the_results": {"notes": ["The gap with spin–orbit coupling is HSE06's, less the 0.01 eV that the coupling takes from the gap in r²SCAN on this structure.", "The remaining notes are on the crystal's structure and ground state.", "The crystal lies 80 meV per atom above another structure of this formula, one from our own calculations in space group Cm, whose strongest bonds, judged by their lengths, form layers.", "Another structure of this formula, a measured one (COD 1510827) in space group P2_1/c, whose strongest bonds, judged by their lengths, form layers, lies 73 meV per atom below the crystal."]}, "run_times": {"this_property": ["HSE06 single point with band energies (10 atoms, 4×4×4 k-mesh, bands at 4 k-points): 12 s on 16 vCPUs (AMD EPYC).", "r²SCAN+SOC single point with band energies (10 atoms, 4×4×4 k-mesh, with a search for the band edges over many further k-points): 17 s on 16 vCPUs (AMD EPYC).", "Together these used 7.7 vCPU-minutes.", "Of these, the runs added for a study of the band edges with spin–orbit coupling (methods run: r²SCAN+SOC) used 4.5 vCPU-minutes.", "A calculation may also rest on runs that weren't added for it."]}}